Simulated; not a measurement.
{"fragment": "AlH2(CH3)", "formula": "AlCH5", "face": "η₂-CuAl(001)", "about": "Part of a network of reactions for the thermal atomic layer deposition of CuAl on itself. The slab was cut from the crystal at rev-vdW-DF2's lattice (a = 12.064, b = 4.085, c = 6.914 Å), and is 11.3 Å thick, with its lowest 70% of atoms held and Al and Cu outermost. That cell is monoclinic, with β = 124.9°. In rev-vdW-DF2 it had the lowest surface energy of 43 endings of 6 low-index faces that aren't polar, each in its smallest cell, at chemical potentials midway between those of the film's equilibria with its two neighbouring solids. In rev-vdW-DF2's tests of this slab with Cl, CO and an adatom, a finer k-mesh than the energies' moved an energy of adsorption by up to 0.02 eV (1.6%), a wider cell (where the site was the same) by 0.01 eV (1.1%), and more held layers by 0.05 eV (3.6%), where the percentages are of those energies' mean size. The film is taken to be this form of the crystal, though it may grow in another, or be amorphous.", "method": "Plane-wave PAW DFT. rev-vdW-DF2 made the structures and vibrations, from starts that learned potentials proposed, and r²SCAN+rVV10, optB88-vdW and RPBE are single points on those structures. optB88-vdW is close kin to rev-vdW-DF2, so their agreement shows little, and RPBE has no dispersion, so it binds large fragments too weakly. A star marks what is adsorbed. Each fragment is alone in its cell on a clean face, where a film that grows is crowded and rough. Energies are electronic, with no zero-point energy unless they say so. The slab is Al60Cu55, with its lowest 80 atoms held, in a cell of 1.23 nm² by 30 Å, with a dipole correction. Its k-mesh is 2×2 shifted for structures and 3×3 shifted for energies, which are extrapolated from a Gaussian smearing of 0.2 eV. Each energy had a search for lower electronic states. rev-vdW-DF2's also tested for a magnet, and the other methods have spin only where it found one. Free molecules and solids were relaxed in rev-vdW-DF2 too, in cells and meshes of their own, and each method has one cutoff for them and the slab. Atoms count as bonded within 1.22 times the sum of their covalent radii plus 0.1 Å, and hollows of different stacking aren't told apart. Wavenumbers are with the slab held still, so by the reduced mass the stretch of a bond to one of its atoms is too low, by up to about half where that atom is much the lighter.", "search": "The learned potential PET-MAD relaxed 40 starts, which were made by docking it at random sites. It then tried 16 changes to the lowest. Another learned potential relaxed 96 more starts. DFT relaxed 4 of the proposed structures.", "known_errors": ["Against 9 binding energies of H, O and small molecules on Ru, Rh and Ir, derived from measurements, the mean absolute error was 0.33 eV (29% of the mean size) in rev-vdW-DF2, 0.49 (43%) in r²SCAN+rVV10, 0.33 (29%) in optB88-vdW and 0.29 (25%) in RPBE. In rev-vdW-DF2, all of them were too strong. RPBE's error is mostly that of NH₃ and two alkanes, which it binds too weakly or not at all. In rev-vdW-DF2, 7 differences between them of over 0.2 eV (0.61 on average) were 25% off, and 100% had the right sign. So rev-vdW-DF2 missed our pass mark (0.2 eV and 25%, with differences under 50% off and 85% right in sign). Trends between faces are barely tested. No measured case had a halogen, a precursor or a large ligand, or was on Mo or a compound.", "In all 26 whole reactions that were checked against tabulated enthalpies (of metal halides, carbonyls and RuO₄), all four methods put the way from the gaseous precursor to the film too far uphill, by a mean 1.6 to 1.9 eV a molecule (47% to 57% of the mean size). Their spread doesn't show this error, and how it's shared among the steps is unknown.", "A random 75 early fragments were searched again, about three times as hard and from another seed. In rev-vdW-DF2 that found a state over 0.1 eV lower (3% of a mean formation energy) in 6 of them, by at most 0.8 eV. The larger ones among them had had about 50 to 65 starts on PET-MAD, where later ones have 112."], "first_starts_that_became_something_else_on_PET-MAD": {"AlH(CH3)* + H*": 2}, "adsorption_energy_eV": {"reaction": "AlH2(CH3)(g) → AlH2(CH3)*", "rev-vdW-DF2": -2.22, "r²SCAN+rVV10": -2.47, "optB88-vdW": -2.23, "RPBE": -1.72, "range": "0.75 eV, 35% of their mean size (0.25 eV without RPBE)", "signs": "agree"}, "formation_energy_eV": {"reaction": "Al(solid) + CH4(g) + 0.5 H2(g) → AlH2(CH3)*", "rev-vdW-DF2": -0.64, "r²SCAN+rVV10": -0.72, "optB88-vdW": -0.82, "RPBE": -0.18, "range": "0.64 eV, 108% of their mean size (0.18 eV without RPBE)", "signs": "agree"}, "desorption": {"about": "Whole, by detailed balance with an ideal gas, assuming that every collision sticks with no barrier, on 15 sites a nm². It may react sooner. The adsorbate's atoms vibrate harmonically on a rigid slab, with imaginary modes and those under 50 cm⁻¹ raised to that, which understates the entropy of what is loosely bound.", "°C": [200, 300, 400], "rev-vdW-DF2_zero_point_change_on_adsorbing_eV": 0.09, "free_energy_of_adsorption_at_10_Pa_eV": {"rev-vdW-DF2": [-0.88, -0.62, -0.36], "r²SCAN+rVV10": [-1.13, -0.87, -0.61], "optB88-vdW": [-0.89, -0.63, -0.37], "RPBE": [-0.39, -0.12, 0.14]}, "log10_rate_constant_per_s": {"rev-vdW-DF2": [-5.3, -1.4, 1.4], "r²SCAN+rVV10": [-8.0, -3.6, -0.5], "optB88-vdW": [-5.4, -1.5, 1.3], "RPBE": [0.0, 3.0, 5.1], "range": [8.0, 6.6, 5.6], "range_without_RPBE": [2.7, 2.2, 1.9]}}, "in_rev-vdW-DF2": {"bonded": "Al to 3 Al and 1 Cu; H to 1 Al (×2)", "bonds_to_the_slab_Å": {"Al1–Cu(s)": [2.61], "Al1–Al(s)": [2.71, 2.84, 3.06], "H6–Al(s)": [1.74], "H7–Al(s)": [1.72]}, "own_bonds_Å": {"Al1–C2": 1.97, "C2–H3": 1.1, "C2–H4": 1.1, "C2–H5": 1.1, "Al1–H6": 1.75, "Al1–H7": 1.77}, "bader_charge_e": -0.54, "bader_charges_e": {"Al1": 1.82, "C2": -0.7, "H3": 0.0, "H4": 0.0, "H5": 0.01, "H6": -0.82, "H7": -0.85}, "work_function_eV": {"clean": 4.09, "with_it": 4.15}, "d_band_centre_of_the_bonded_atoms_when_clean_eV": -3.45, "largest_move_of_a_slab_atom_Å": 0.33, "wavenumbers_cm-1": "75 84 93 132 178 196 505 608 627 634 654 1018 1160 1174 1379 1396 1400 1513 2935 3013 3018", "poses_and_their_eV_above_it_on_the_structures_mesh": [["Al to 3 Al and 1 Cu; H to 1 Al (×2)", 0.0], ["Al to 3 Al and 2 Cu; H to 1 Al (×2)", 0.06], ["Al to 2 Al and 1 Cu; H to 1 Al (×2)", 0.19], ["Al to 2 Al and 2 Cu; H to 1 Al; H to 1 Cu", 0.48]], "structure_Å": "Al1 0.00 0.00 1.77; C2 0.13 -0.56 3.65; H3 1.11 -1.02 3.86; H4 -0.64 -1.31 3.88; H5 -0.01 0.29 4.34; H6 0.97 1.44 1.63; H7 -1.45 1.01 1.66; Al(s) 1.36 2.16 0.09; Cu(s) -0.91 -1.68 -0.01; Al(s) -2.03 0.61 0.09; Al(s) 1.57 -1.56 -0.02"}, "run_times": ["a search for a fragment's poses with the learned potential PET-MAD (122 atoms): 301 s on 16 vCPUs (Intel Xeon).", "relaxations with a learned potential, and not DFT (122 atoms): 17 s on one shared H100.", "rev-vdW-DF2 relaxation of a slab, 5 runs (115 to 122 atoms): 109 to 710 s each on 16 vCPUs (AMD EPYC, Intel Xeon).", "rev-vdW-DF2 single point on a slab, with a search for lower electronic states, 4 runs (115 to 122 atoms): 36 to 618 s each on 16 vCPUs (AMD EPYC).", "r²SCAN+rVV10 single point on a slab, with a search for lower electronic states, 2 runs (115 to 122 atoms): 217 to 228 s each on 16 vCPUs (AMD EPYC).", "optB88-vdW single point on a slab, with a search for lower electronic states, 2 runs (115 to 122 atoms): 110 to 135 s each on 16 vCPUs (Intel Xeon).", "RPBE single point on a slab, with a search for lower electronic states, 2 runs (115 to 122 atoms): 53 to 85 s each on 16 vCPUs (AMD EPYC).", "rev-vdW-DF2 force constants of an adsorbate by finite differences in the DFT code, 2 runs (122 atoms): 630 to 725 s each on 16 vCPUs (AMD EPYC)."]}